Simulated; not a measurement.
{"material": "Mg₀.₃₁₂₅Zn₀.₆₈₇₅O/ZnO on ZnO(10−10)", "family": "junctions of wurtzite nitrides and oxides", "design": {"substrate": "ZnO", "face": "10-10", "first": "Mg0.3125Zn0.6875O", "second": "ZnO"}, "junction": "Mg₀.₃₁₂₅Zn₀.₆₈₇₅O/ZnO on ZnO(10−10)", "substrate": "ZnO", "face": "10-10", "method": "VASP. Each layer is strained to the substrate's lattice and relaxed in r²SCAN+rVV10. Its band edges are HSE06's, plus the shift that spin–orbit coupling gives the valence edge in r²SCAN. A superlattice of the two, relaxed in r²SCAN, lines them up. An alloy's conduction edge is the centre of its lowest unfolded valley.", "check_against_measurements": {"summary": "Against ten measured wurtzite junctions, all with GaN or ZnO as one side, changes in the barrier for holes were worse than predicting none. That comes from ScAlN on GaN, which missed a second-hand value (Jin et al., 2020, as quoted by Lonergan et al., 2026) by 0.79 eV. Our DFT code gives the same barrier within 0.01, and the cause is unchecked. Scandium was left out of these rules after that was seen. The other nine missed by 0.07 on average, where their measured barriers average only 0.11 and none is over 0.25, so they miss the bar too. Of four barriers for electrons, two came out at about half the measured value, and one at over twice it. Larger barriers are unchecked, and the gaps weren't scored.", "properties": {"barrier for electrons": {"bar": "missed, with only four measured junctions against the six needed, which were 0.18 eV off on barriers that average 0.33", "least_change_taken_as_resolved": "0.35 eV"}, "barrier for holes": {"bar": "missed, with an error in a change of 0.25 eV, or 0.09 without one junction with scandium, where predicting no change has 0.17 and the bar is half of that", "least_change_taken_as_resolved": "0.35 eV"}}, "failed": {"barrier for holes, counting one junction with scandium, which was then left out of the family": "an error in a change of 0.25 eV, against a bar of 0.09 and 0.17 for predicting no change"}}, "limits": "The atoms are at rest and the interfaces abrupt. Each layer is taken as coherent and uniform, whether or not it could be grown so. This method's gaps are mostly too small, by up to about 0.3 eV in cubic III–V compounds, 0.5 in cubic II–VI ones and 0.9 in ZnO, so it can close a narrow gap that is really open. An alloy's small cell can split its top valence bands without any strain, which lifts its valence edge. The small cell also mixes the valleys, so the conduction edge can lie 0.3 eV above the cell's lowest level, and is then uncertain by about 0.1.", "definition": "A barrier is the step in energy that a carrier meets in passing from the first layer into the second, as the mean of the superlattice's two interfaces. For electrons it is the second layer's conduction edge less the first's, and for holes the first layer's valence edge less the second's.", "barriers_eV": {"HSE06": {"electrons": -0.402, "holes": -0.248}, "HSE06 with spin–orbit coupling": {"electrons": -0.402, "holes": -0.252}}, "alignment_as_calculated": "of type I, with both carriers in the second layer, though its smaller barrier is near enough to zero for the method's error to change the type", "first_layer": {"material": "Mg0.3125Zn0.6875O", "cell": "one special quasirandom structure of 32 atoms", "unstrained_a_by_Vegards_law_A": 3.23, "mean_strain_in_plane_percent": 0.02, "strain_along_growth_axis_percent": 0.09, "mean_tensile_stress_in_plane_GPa": 0.5, "mean_bond_lengths_A": {"Mg–O": 1.962, "Zn–O": 1.975}, "band_gap_eV": {"HSE06": 3.14, "HSE06 with spin–orbit coupling": 3.125}, "HSE06_valleys_above_conduction_edge_eV": {"Γ": [0.0], "U": [4.5, 4.51, 4.5], "M": [5.14, 5.14, 5.13], "K": [6.11]}, "r2SCAN_splitting_of_top_two_valence_bands_by_strain_and_the_cells_low_symmetry_eV": 0.034, "structure_before_relaxing": {"cell_A": [[10.428, 0.0, 0.0], [0.0, 6.456, 0.0], [0.0, -3.228, 5.594]], "symbols": ["Mg", "O", "Zn", "O", "Mg", "O", "Zn", "O", "Zn", "O", "Mg", "O", "Mg", "O", "Zn", "O", "Mg", "O", "Zn", "O", "Zn", "O", "Zn", "O", "Zn", "O", "Zn", "O", "Zn", "O", "Zn", "O"], "positions_A": [[1.304, 0.0, 1.865], [3.259, 0.0, 1.865], [3.91, 1.614, 0.932], [0.652, 1.614, 0.932], [1.304, -1.614, 4.662], [3.259, -1.614, 4.662], [3.91, 0.0, 3.729], [0.652, 0.0, 3.729], [1.304, 3.228, 1.865], [3.259, 3.228, 1.865], [3.91, 4.842, 0.932], [0.652, 4.842, 0.932], [1.304, 1.614, 4.662], [3.259, 1.614, 4.662], [3.91, 3.228, 3.729], [0.652, 3.228, 3.729], [6.518, 0.0, 1.865], [8.473, 0.0, 1.865], [9.124, 1.614, 0.932], [5.866, 1.614, 0.932], [6.518, -1.614, 4.662], [8.473, -1.614, 4.662], [9.124, 0.0, 3.729], [5.866, 0.0, 3.729], [6.518, 3.228, 1.865], [8.473, 3.228, 1.865], [9.124, 4.842, 0.932], [5.866, 4.842, 0.932], [6.518, 1.614, 4.662], [8.473, 1.614, 4.662], [9.124, 3.228, 3.729], [5.866, 3.228, 3.729]]}, "structure_after_relaxing": {"cell_A": [[10.428, 0.0, 0.0], [0.0, 6.456, 0.0], [0.0, -3.228, 5.6]], "symbols": ["Mg", "O", "Zn", "O", "Mg", "O", "Zn", "O", "Zn", "O", "Mg", "O", "Mg", "O", "Zn", "O", "Mg", "O", "Zn", "O", "Zn", "O", "Zn", "O", "Zn", "O", "Zn", "O", "Zn", "O", "Zn", "O"], "positions_A": [[1.275, 0.002, 1.875], [3.253, -0.019, 1.86], [3.897, 1.601, 0.935], [0.672, 1.604, 0.927], [1.274, -1.611, 4.664], [3.25, -1.619, 4.665], [3.897, 0.005, 3.73], [0.677, -0.002, 3.732], [1.286, 3.219, 1.873], [3.275, 3.226, 1.865], [3.9, 4.833, 0.93], [0.687, 4.848, 0.929], [1.272, 1.608, 4.66], [3.246, 1.608, 4.681], [3.897, 3.212, 3.738], [0.666, 3.228, 3.743], [6.525, 0.002, 1.867], [8.489, 0.005, 1.863], [9.123, 1.626, 0.933], [5.882, 1.605, 0.939], [6.499, -1.602, 4.671], [8.487, -1.607, 4.664], [9.13, 0.005, 3.727], [5.881, 0.007, 3.721], [6.497, 3.236, 1.855], [8.479, 3.236, 1.862], [9.137, 4.844, 0.937], [5.867, 4.86, 0.941], [6.509, 1.608, 4.682], [8.494, 1.618, 4.669], [9.114, 3.234, 3.723], [5.881, 3.228, 3.734]]}}, "second_layer": {"material": "ZnO", "cell": "four atoms", "unstrained_a_by_Vegards_law_A": 3.228, "mean_strain_in_plane_percent": 0.0, "strain_along_growth_axis_percent": 0.02, "mean_tensile_stress_in_plane_GPa": 0.0, "mean_bond_lengths_A": {"Zn–O": 1.97}, "band_gap_eV": {"HSE06": 2.49, "HSE06 with spin–orbit coupling": 2.471}, "HSE06_valleys_above_conduction_edge_eV": {"Γ": [-0.0], "U": [4.82, 4.82, 4.82], "M": [5.34, 5.34, 5.34], "K": [6.86]}, "r2SCAN_splitting_of_top_two_valence_bands_eV": 0.036, "structure_before_relaxing": {"cell_A": [[5.214, 0.0, 0.0], [0.0, 3.228, 0.0], [0.0, -1.614, 2.796]], "symbols": ["Zn", "O", "Zn", "O"], "positions_A": [[1.304, 0.0, 1.864], [3.259, 0.0, 1.864], [3.91, 1.614, 0.932], [0.652, 1.614, 0.932]]}, "structure_after_relaxing": {"cell_A": [[5.214, 0.0, 0.0], [0.0, 3.228, 0.0], [0.0, -1.614, 2.796]], "symbols": ["Zn", "O", "Zn", "O"], "positions_A": [[1.293, 0.0, 1.864], [3.269, -0.0, 1.864], [3.9, 1.614, 0.932], [0.662, 1.614, 0.932]]}}, "superlattice_before_relaxing": {"cell_A": [[10.428, 0.0, 0.0], [0.0, 6.456, 0.0], [0.0, 0.0, 22.383]], "symbols": ["Mg", "O", "Zn", "O", "Mg", "O", "Zn", "O", "Zn", "O", "Mg", "O", "Mg", "O", "Zn", "O", "Mg", "O", "Zn", "O", "Zn", "O", "Zn", "O", "Zn", "O", "Zn", "O", "Zn", "O", "Zn", "O", "Mg", "O", "Zn", "O", "Mg", "O", "Zn", "O", "Zn", "O", "Mg", "O", "Mg", "O", "Zn", "O", "Mg", "O", "Zn", "O", "Zn", "O", "Zn", "O", "Zn", "O", "Zn", "O", "Zn", "O", "Zn", "O", "Zn", "O", "Zn", "O", "Zn", "O", "Zn", "O", "Zn", "O", "Zn", "O", "Zn", "O", "Zn", "O", "Zn", "O", "Zn", "O", "Zn", "O", "Zn", "O", "Zn", "O", "Zn", "O", "Zn", "O", "Zn", "O", "Zn", "O", "Zn", "O", "Zn", "O", "Zn", "O", "Zn", "O", "Zn", "O", "Zn", "O", "Zn", "O", "Zn", "O", "Zn", "O", "Zn", "O", "Zn", "O", "Zn", "O", "Zn", "O", "Zn", "O", "Zn", "O"], "positions_A": [[1.275, 0.002, 1.875], [3.253, 6.437, 1.86], [3.897, 1.601, 0.935], [0.672, 1.604, 0.927], [1.274, 4.845, 4.664], [3.25, 4.837, 4.665], [3.897, 0.005, 3.73], [0.677, 6.454, 3.732], [1.286, 3.219, 1.873], [3.275, 3.226, 1.865], [3.9, 4.833, 0.93], [0.687, 4.848, 0.929], [1.272, 1.608, 4.66], [3.246, 1.608, 4.681], [3.897, 3.212, 3.738], [0.666, 3.228, 3.743], [6.525, 0.002, 1.867], [8.489, 0.005, 1.863], [9.123, 1.626, 0.933], [5.882, 1.605, 0.939], [6.499, 4.854, 4.671], [8.487, 4.849, 4.664], [9.13, 0.005, 3.727], [5.881, 0.007, 3.721], [6.497, 3.236, 1.855], [8.479, 3.236, 1.862], [9.137, 4.844, 0.937], [5.867, 4.86, 0.941], [6.509, 1.608, 4.682], [8.494, 1.618, 4.669], [9.114, 3.234, 3.723], [5.881, 3.228, 3.734], [1.275, 3.23, 7.474], [3.253, 3.209, 7.46], [3.897, 4.829, 6.535], [0.672, 4.832, 6.527], [1.274, 1.617, 10.264], [3.25, 1.609, 10.265], [3.897, 3.233, 9.33], [0.677, 3.226, 9.332], [1.286, 6.447, 7.473], [3.275, 6.454, 7.465], [3.9, 1.605, 6.53], [0.687, 1.62, 6.529], [1.272, 4.836, 10.26], [3.246, 4.836, 10.281], [3.897, 6.44, 9.338], [0.666, 6.456, 9.343], [6.525, 3.23, 7.467], [8.489, 3.233, 7.463], [9.123, 4.854, 6.533], [5.882, 4.833, 6.538], [6.499, 1.626, 10.27], [8.487, 1.621, 10.264], [9.13, 3.233, 9.326], [5.881, 3.235, 9.32], [6.497, 0.008, 7.455], [8.479, 0.008, 7.462], [9.137, 1.616, 6.537], [5.867, 1.632, 6.541], [6.509, 4.836, 10.281], [8.494, 4.846, 10.269], [9.114, 0.006, 9.323], [5.881, 6.456, 9.334], [1.293, 0.0, 13.063], [3.269, -0.0, 13.063], [3.9, 1.614, 12.132], [0.662, 1.614, 12.131], [1.293, 4.842, 15.859], [3.269, 4.842, 15.859], [3.9, 6.456, 14.928], [0.662, -0.0, 14.927], [1.293, 3.228, 18.655], [3.269, 3.228, 18.655], [3.9, 4.842, 17.724], [0.662, 4.842, 17.723], [1.293, 1.614, 21.451], [3.269, 1.614, 21.451], [3.9, 3.228, 20.519], [0.662, 3.228, 20.519], [1.293, 3.228, 13.063], [3.269, 3.228, 13.063], [3.9, 4.842, 12.132], [0.662, 4.842, 12.131], [1.293, 1.614, 15.859], [3.269, 1.614, 15.859], [3.9, 3.228, 14.928], [0.662, 3.228, 14.927], [1.293, 0.0, 18.655], [3.269, -0.0, 18.655], [3.9, 1.614, 17.724], [0.662, 1.614, 17.723], [1.293, 4.842, 21.451], [3.269, 4.842, 21.451], [3.9, 6.456, 20.519], [0.662, -0.0, 20.519], [6.507, 0.0, 13.063], [8.483, -0.0, 13.063], [9.114, 1.614, 12.132], [5.876, 1.614, 12.131], [6.507, 4.842, 15.859], [8.483, 4.842, 15.859], [9.114, 6.456, 14.928], [5.876, -0.0, 14.927], [6.507, 3.228, 18.655], [8.483, 3.228, 18.655], [9.114, 4.842, 17.724], [5.876, 4.842, 17.723], [6.507, 1.614, 21.451], [8.483, 1.614, 21.451], [9.114, 3.228, 20.519], [5.876, 3.228, 20.519], [6.507, 3.228, 13.063], [8.483, 3.228, 13.063], [9.114, 4.842, 12.132], [5.876, 4.842, 12.131], [6.507, 1.614, 15.859], [8.483, 1.614, 15.859], [9.114, 3.228, 14.928], [5.876, 3.228, 14.927], [6.507, 0.0, 18.655], [8.483, -0.0, 18.655], [9.114, 1.614, 17.724], [5.876, 1.614, 17.723], [6.507, 4.842, 21.451], [8.483, 4.842, 21.451], [9.114, 6.456, 20.519], [5.876, -0.0, 20.519]]}, "superlattice_after_relaxing": {"cell_A": [[10.428, 0.0, 0.0], [0.0, 6.456, 0.0], [0.0, 0.0, 22.383]], "symbols": ["Mg", "O", "Zn", "O", "Mg", "O", "Zn", "O", "Zn", "O", "Mg", "O", "Mg", "O", "Zn", "O", "Mg", "O", "Zn", "O", "Zn", "O", "Zn", "O", "Zn", "O", "Zn", "O", "Zn", "O", "Zn", "O", "Mg", "O", "Zn", "O", "Mg", "O", "Zn", "O", "Zn", "O", "Mg", "O", "Mg", "O", "Zn", "O", "Mg", "O", "Zn", "O", "Zn", "O", "Zn", "O", "Zn", "O", "Zn", "O", "Zn", "O", "Zn", "O", "Zn", "O", "Zn", "O", "Zn", "O", "Zn", "O", "Zn", "O", "Zn", "O", "Zn", "O", "Zn", "O", "Zn", "O", "Zn", "O", "Zn", "O", "Zn", "O", "Zn", "O", "Zn", "O", "Zn", "O", "Zn", "O", "Zn", "O", "Zn", "O", "Zn", "O", "Zn", "O", "Zn", "O", "Zn", "O", "Zn", "O", "Zn", "O", "Zn", "O", "Zn", "O", "Zn", "O", "Zn", "O", "Zn", "O", "Zn", "O", "Zn", "O", "Zn", "O"], "positions_A": [[1.286, 0.006, 1.866], [3.253, 6.432, 1.863], [3.899, 1.6, 0.95], [0.665, 1.606, 0.94], [1.275, 4.853, 4.659], [3.245, 4.839, 4.665], [3.896, 0.005, 3.733], [0.681, 6.458, 3.722], [1.288, 3.222, 1.872], [3.273, 3.228, 1.867], [3.894, 4.831, 0.938], [0.677, 4.851, 0.941], [1.273, 1.608, 4.654], [3.242, 1.607, 4.682], [3.893, 3.212, 3.74], [0.671, 3.231, 3.746], [6.51, 0.002, 1.871], [8.474, 0.006, 1.863], [9.116, 1.624, 0.929], [5.881, 1.606, 0.949], [6.5, 4.857, 4.673], [8.489, 4.854, 4.665], [9.129, 0.009, 3.722], [5.879, 0.008, 3.723], [6.495, 3.242, 1.86], [8.48, 3.237, 1.863], [9.126, 4.848, 0.931], [5.855, 4.863, 0.95], [6.508, 1.611, 4.681], [8.495, 1.621, 4.668], [9.118, 3.239, 3.724], [5.877, 3.231, 3.739], [1.283, 3.236, 7.48], [3.255, 3.207, 7.457], [3.896, 4.829, 6.532], [0.677, 4.831, 6.523], [1.278, 1.616, 10.259], [3.245, 1.611, 10.254], [3.903, 3.228, 9.326], [0.684, 3.231, 9.335], [1.285, 6.451, 7.469], [3.274, 6.457, 7.458], [3.894, 1.605, 6.526], [0.693, 1.63, 6.526], [1.275, 4.842, 10.264], [3.242, 4.837, 10.258], [3.899, 6.447, 9.331], [0.672, 6.456, 9.343], [6.513, 3.231, 7.463], [8.478, 3.236, 7.464], [9.125, 4.854, 6.533], [5.881, 4.835, 6.541], [6.509, 1.624, 10.264], [8.493, 1.623, 10.265], [9.133, 3.236, 9.326], [5.883, 3.231, 9.315], [6.498, 0.015, 7.452], [8.483, 0.013, 7.461], [9.14, 1.625, 6.535], [5.857, 1.637, 6.539], [6.51, 4.84, 10.263], [8.493, 4.848, 10.265], [9.119, 0.009, 9.324], [5.88, 6.46, 9.329], [1.289, -0.001, 13.068], [3.27, -0.003, 13.055], [3.899, 1.611, 12.111], [0.669, 1.612, 12.117], [1.296, 4.839, 15.863], [3.271, 4.838, 15.855], [3.902, 6.452, 14.919], [0.662, -0.003, 14.931], [1.295, 3.224, 18.656], [3.271, 3.223, 18.653], [3.902, 4.838, 17.719], [0.664, 4.839, 17.726], [1.294, 1.617, 21.458], [3.274, 1.608, 21.458], [3.897, 3.227, 20.518], [0.661, 3.225, 20.519], [1.289, 3.226, 13.068], [3.269, 3.223, 13.056], [3.899, 4.838, 12.115], [0.668, 4.841, 12.121], [1.296, 1.611, 15.863], [3.271, 1.61, 15.856], [3.901, 3.224, 14.92], [0.662, 3.225, 14.932], [1.295, -0.004, 18.66], [3.27, -0.005, 18.655], [3.903, 1.609, 17.721], [0.663, 1.609, 17.726], [1.298, 4.834, 21.451], [3.276, 4.835, 21.468], [3.898, 6.444, 20.519], [0.664, -0.002, 20.525], [6.506, 0.0, 13.063], [8.481, 0.002, 13.064], [9.119, 1.616, 12.137], [5.876, 1.614, 12.126], [6.508, 4.84, 15.863], [8.483, 4.841, 15.86], [9.115, 6.455, 14.928], [5.877, -0.002, 14.928], [6.508, 3.226, 18.662], [8.484, 3.227, 18.655], [9.116, 4.841, 17.723], [5.878, 4.84, 17.727], [6.501, 1.618, 21.463], [8.48, 1.616, 21.451], [9.113, 3.23, 20.518], [5.876, 3.23, 20.526], [6.506, 3.227, 13.065], [8.481, 3.23, 13.065], [9.118, 4.844, 12.137], [5.876, 4.841, 12.126], [6.508, 1.611, 15.864], [8.483, 1.613, 15.86], [9.115, 3.227, 14.928], [5.877, 3.225, 14.929], [6.509, -0.003, 18.664], [8.484, -0.002, 18.657], [9.115, 1.612, 17.723], [5.878, 1.611, 17.729], [6.505, 4.839, 21.473], [8.483, 4.843, 21.455], [9.115, 6.457, 20.52], [5.877, -0.002, 20.529]]}, "run_times": ["r²SCAN+rVV10 relaxation of a strained layer in VASP, 2 runs (4 to 32 atoms): 126 to 2,679 s each on 16 vCPUs (AMD EPYC, Intel Xeon).", "r²SCAN and HSE06 levels of a strained layer in VASP, 2 runs (4 to 32 atoms): 204 to 3,118 s each on 16 vCPUs (AMD EPYC).", "r²SCAN levels of a strained layer, without and with spin–orbit coupling, in VASP, 2 runs (4 to 32 atoms): 68 to 1,158 s each on 16 vCPUs (AMD EPYC, Intel Xeon).", "r²SCAN relaxation of the superlattice in VASP (128 atoms): 2,379 s on 60 vCPUs (Intel Xeon)."]}